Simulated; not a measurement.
{"formula": "CdCr2O4", "space_group": "Fd-3m", "property": "the optical frequencies, with the atoms that move in each", "method": {"name": "lattice dynamics at Γ, starting from the crystal as relaxed in r²SCAN+D3", "program": "our DFT code", "run_in": "r²SCAN+D3", "as_run": ["Our DFT code calculated the vibrations at Γ from displacements in r²SCAN+D3, for the relaxed crystal, in its magnetic order and averaged over that order's domains."], "in_general": "The harmonic frequencies at the zone centre of the primitive cell are calculated in the ground state's own method and magnetic order, for a metal or an insulator. They leave out the longitudinal shift, anharmonicity and the rest of the zone, so they can't show that a crystal is stable. Against 15 or more crystals' measurements, r²SCAN's and HSE06's highest frequency was typically 2 or 3% off, more if soft. Our DFT code gives the force constants, or VASP the forces on displaced atoms, from which our own scripts take them. The scripts impose the crystal's symmetry and the acoustic sum rule, and find the modes."}, "notes": ["Our DFT code calculated the vibrations at Γ from displacements in r²SCAN+D3, for the relaxed crystal, in its magnetic order and averaged over that order's domains."], "values": {"lowest_optical_vibration_at_Γ_in_cm⁻¹": 133, "highest_vibration_at_Γ_without_the_longitudinal_shift_in_cm⁻¹": 697}, "structure": {"origin_choice": 2, "cell": {"a": 8.583}, "sites": [["Cd", "8a", 0.125, 0.125, 0.125], ["Cr", "16d", 0.5, 0.5, 0.5], ["O", "32e", 0.2684, 0.2684, 0.2684]], "relaxed_in": "r²SCAN+D3", "starting_structure": "a measured one from the Crystallography Open Database"}, "notes_on_the_results": {"notes": ["Optical vibrations at Γ in cm⁻¹, each with the element that has the largest share of its kinetic energy: 133 (×3, 96% Cd), 146 (×3, 50% Cd), 198 (×3, 74% Cr), 297 (×2, 98% Cr), 356 (×3, 83% Cr), 404 (×3, 100% O), 423 (×3, 74% O), 444 (×2, 100% O), 448 (98% Cr), 457 (×2, 98% O), 458 (×3, 66% O), 497 (×3, 98% O), 600 (×3, 98% O), 605 (×3, 84% O), 667 (98% O), 697 (100% O). In a polar crystal these are the transverse frequencies.", "Each element's frequency in cm⁻¹, if one of its atoms moved in every primitive cell, all in step, with the other atoms held, as a root mean square over sites and directions: Cd 164, Cr 332 and O 493. The root mean square of all the frequencies at Γ, with the three acoustic ones as zero, is 417 cm⁻¹."]}, "run_times": {"this_calculation": ["Our DFT code, r²SCAN+D3 finite-difference Γ-point phonons with their ground state (28 atoms, 64 k-points, spin-polarised): 11 min on 16 vCPUs (AMD EPYC)."]}}